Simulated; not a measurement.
{"material": "amorphous Bi₆₁Al₃₂Ge₇ oxide", "nominal_atomic_percent": {"Al": 12.62, "Bi": 24.06, "Ge": 2.76, "O": 60.55}, "how_its_cells_were_made": "The learned potential PET-MAD-S 1.6 cooled 6 melts of about 100 atoms (starting temperature 3500 to 4100 K) at 78 to 90 K/ps, with its pressure corrected to DFT's, to 45% of their starting temperature, and then to 300 K in a few ps. VASP, in r²SCAN+rVV10 without spin, then relaxed each glass's atoms and volume at 0 K. Springs kept the hot anions from pairing. So fast a quench leaves more disorder than a real glass has, and the composition may really crystallise or unmix.", "cell": "Number 2 of 6. One cell's values scatter about the glass's.", "atoms_in_the_cell": {"Al": 13, "Bi": 23, "Ge": 3, "O": 60}, "structure": {"method": "A learned potential's quench, last relaxed in r²SCAN+rVV10 by our DFT code.", "cubic_cell_side_angstrom": 11.566, "positions_angstrom": {"Al": [[5.05, 11.18, 6.69], [6.87, 3.35, 10.31], [1.78, 5.66, 11.01], [4.1, 7.26, 0.91], [0.88, 8.48, 4.02], [10.97, 6.19, 9.18], [9.6, 0.79, 2.42], [10.38, 6.09, 0.95], [8.45, 6.29, 10.78], [2.28, 10.19, 6.2], [5.03, 9.71, 9.32], [9.87, 3.89, 3.18], [2.44, 2.65, 0.8]], "Bi": [[10.64, 6.31, 5.8], [10.57, 9.89, 6.54], [6.7, 5.37, 1.96], [5.04, 6.06, 9.52], [4.29, 2.44, 7.99], [2.01, 5.29, 3.0], [7.96, 0.21, 5.14], [6.52, 8.85, 0.16], [9.98, 9.37, 10.01], [9.2, 9.12, 3.03], [7.97, 4.54, 7.87], [5.78, 1.74, 1.21], [6.82, 3.36, 4.76], [10.98, 2.07, 11.12], [7.46, 0.57, 9.24], [3.48, 2.54, 4.4], [1.22, 11.55, 3.1], [2.66, 11.14, 11.3], [4.84, 10.0, 3.54], [2.04, 8.11, 8.99], [3.51, 7.16, 5.8], [11.24, 2.18, 5.78], [7.18, 8.26, 7.51]], "Ge": [[7.14, 6.84, 4.83], [0.95, 0.61, 8.55], [0.54, 8.31, 0.94]], "O": [[10.38, 7.96, 1.23], [8.0, 0.3, 3.06], [1.36, 8.84, 2.37], [3.37, 11.5, 6.61], [3.14, 6.79, 11.06], [0.73, 6.55, 0.62], [3.5, 11.47, 3.04], [5.0, 3.05, 6.14], [2.03, 4.04, 11.44], [4.49, 9.0, 0.95], [5.83, 11.22, 5.12], [7.57, 5.05, 9.97], [8.47, 6.07, 0.94], [10.95, 7.94, 8.82], [6.12, 8.02, 5.62], [5.48, 9.76, 7.64], [1.08, 10.08, 4.81], [3.85, 1.66, 0.36], [10.71, 4.72, 1.93], [6.45, 1.63, 10.68], [11.14, 0.46, 9.69], [2.1, 8.52, 6.86], [10.21, 0.34, 6.03], [10.18, 5.89, 10.71], [3.66, 6.91, 8.12], [5.43, 2.94, 3.27], [5.69, 8.15, 9.77], [9.58, 1.07, 0.69], [10.2, 2.16, 3.37], [5.78, 6.76, 0.4], [8.11, 3.99, 3.07], [5.79, 0.85, 7.82], [1.59, 7.02, 4.63], [0.86, 2.05, 7.58], [8.32, 7.94, 10.19], [3.58, 9.26, 5.03], [10.55, 10.9, 2.84], [9.2, 10.11, 8.18], [8.63, 9.79, 5.15], [10.7, 8.07, 4.13], [8.22, 2.71, 9.2], [3.36, 9.86, 9.66], [2.33, 0.8, 9.61], [10.33, 4.58, 4.77], [6.22, 5.36, 4.81], [6.11, 10.6, 10.37], [6.5, 6.28, 7.88], [0.94, 10.72, 7.54], [1.13, 1.41, 0.65], [10.01, 5.39, 7.92], [1.24, 1.42, 4.67], [6.37, 3.68, 0.47], [5.68, 3.67, 8.96], [7.6, 7.3, 3.23], [2.84, 4.53, 4.79], [8.53, 6.74, 5.95], [2.67, 3.18, 2.44], [3.7, 6.41, 2.37], [1.09, 5.87, 9.4], [0.85, 9.43, 11.21]]}}, "density": {"method": "The volume that VASP's r²SCAN+rVV10 gave after the learned potential's quench.", "known_error": "It was 4% from the measured density (root mean square) in 45 oxide glasses and dense films.", "g_per_cm3": 6.8}, "thermal_conductivity": {"method": "Calculated by the harmonic theory of Allen and Feldman, in r²SCAN+rVV10 without spin, by our plane-wave PAW DFT code. That relaxed the cell's atoms again at its volume, to 0.003 eV/Å, and found its force constants by perturbation theory, at 500 eV and Γ. They were interpolated to 4×4×4 wavevectors, with the long-ranged forces of the Born charges. A mode's diffusivity sums its couplings to the others by the heat flux, and we gave that sum's delta function a Gaussian's standard deviation of 1 meV, which is four spacings of the lower half of the modes. The modes have Bose–Einstein statistics, and the structure is frozen at every temperature. Anharmonicity, the long free paths of sound waves, any electrons' heat and a film's interfaces are left out.", "known_error": "It usually reads low, and it failed its check on films. For about 55 bulk oxide glasses at room temperature, it gave a median 0.8 of the measured value, and 0.65 to 1.1 for eight in ten. About a quarter of those were measured as diffusivities, which we multiplied by our own heat capacities. For 19 oxide and nitride films the median was 0.8 too, but that range was 0.5 to 1.6, and it predicted the changes between one laboratory's films no better than assuming none. In–Zn and In–Ga–Zn oxides read 0.45 to 0.75, and no oxide of Hf or Zr could be checked. Other temperatures are nearly unchecked, and the cold values can be much lower still, as Si₃N₄'s was at 100 K.", "at_300_k_w_per_m_k": 0.507, "along_x_y_and_z_at_300_k_w_per_m_k": [0.481, 0.531, 0.51], "by_temperature_w_per_m_k": {"100 K": 0.272, "150 K": 0.364, "200 K": 0.429, "250 K": 0.475, "300 K": 0.507, "400 K": 0.547, "500 K": 0.57, "600 K": 0.583}}, "dielectric_response": {"method": "Perturbation theory in r²SCAN+rVV10 by our DFT code, on a shifted 2×2×2 mesh, with the ions' part from the harmonic modes at Γ. One soft mode can dominate that part in a cell.", "known_error": "These weren't themselves checked against measurements. In 356 oxide cells both constants were a median 2% above those of a method in VASP, whose static constant erred by about 25% against measured oxides. That one was 1.6 to 1.8 times too high for five of nine films with much La or Zr, and only 0.4 to 0.6 of the four highest measured constants, those of Nb₂O₅, SrTa₂O₆, LaLuO₃ and a bismuth borate.", "electronic_dielectric_constant": 4.28, "static_dielectric_constant": 16.7, "mean_born_charges_e": {"Al": 2.78, "Bi": 3.87, "Ge": 3.34, "O": -2.25}}, "run_times": ["r²SCAN+rVV10 relaxation, perturbation theory with a field and Allen–Feldman sums in our DFT code (99 atoms): 634 s on 16 vCPUs (AMD EPYC)."]}